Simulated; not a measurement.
{"formula": "Ca3MoN4", "space_group": "Pmn2_1", "property": "relaxed structure and formation energy", "method": {"name": "r²SCAN", "program": "dft", "known_error": "On compounds other than oxides and halides in our tests, it missed measured formation enthalpies by 0.06 eV per atom and volumes by 1.6% on average. Its competing phases and elements may have used one too. Put on one zero, their energies agreed within 0.13 meV per atom in nine of ten, but about one magnetic run in fifty ended in another state."}, "notes": ["A learned potential took the relaxation's first steps, and DFT finished it. No distortion of lower symmetry was looked for, except any that an order of spins or orbitals brings, so the crystal may be unstable against one.", "The hull is built from a list of measured and predicted phases of these elements, in the same method. Most of those were relaxed by a learned potential and then loosely by DFT, which in a few left the potential's cell as it was.", "In our tests the cohesive energies of 22 transition metals missed by 0.4 eV per atom on average, and a compound carries its elements' errors in proportion.", "A label such as Ca1 counts that element's sites, in the structure's order.", "The formation energy is relative to fcc Ca, bcc Mo and N₂ molecules.", "Our list of phases has no other structure of this formula, so none was compared.", "The gap in r²SCAN is typically 20 to 30% too narrow, by our tests."], "values": {"formation_energy_eV_per_atom": -1.209, "energy_above_hull_meV_per_atom": 0, "cohesive_energy_eV_per_atom": 5.09, "band_gap_eV": 3.0, "gap_is_direct": true, "least_direct_gap_eV": 3.0, "density_g_per_cm3": 3.46, "volume_Å3_per_atom": 16.34, "magnetic_order": "none", "dimensions_of_bonding": 3, "is_polar": true, "nearest_neighbours_Å": {"Mo–N": 1.82, "Ca–N": 2.25}, "neighbours": {"Ca1": "5 N (1 at 2.25, 3 at 2.46 and 1 at 2.75 Å) [distorted CaN₅ trigonal bipyramid]", "Ca2": "5 N (4 at 2.25 to 2.44 and 1 at 2.78 Å) [distorted CaN₅ trigonal bipyramid]", "Mo": "4 N (1 at 1.82 and 3 at 1.89 Å) [MoN₄, with angles of 102, 115 and 117°]", "N1": "1 Mo at 1.89 Å and 4 Ca (2 at 2.38, 1 at 2.46 and 1 at 2.75 Å)", "N2": "1 Mo at 1.82 Å and 3 Ca at 2.25 Å", "N3": "1 Mo at 1.89 Å and 4 Ca (3 at 2.40 to 2.46 and 1 at 2.78 Å)"}, "shortest_distances_of_other_pairs_Å": {"Ca–Mo": 3.2, "Ca–Ca": 3.39}, "lowest_mixture_of_other_formulas": [{"formula": "Ca5Mo2N7", "space_group": "P-1", "share_of_atoms": 0.875, "formation_energy_eV_per_atom": -1.18, "structure_is_by_analogy": true}, {"formula": "CaN", "space_group": "C2/m", "share_of_atoms": 0.125, "formation_energy_eV_per_atom": -0.856, "structure_is_by_analogy": true}], "energy_above_that_mixture_meV_per_atom": -70}, "structure": {"cell": {"a": 7.644, "b": 6.61, "c": 5.173}, "sites": [["Ca", "2a", 0, 0.1512, 0], ["Ca", "4b", 0.2436, 0.3276, 0.5], ["Mo", "2a", 0, 0.8241, 0.4552], ["N", "2a", 0, 0.1041, 0.5291], ["N", "2a", 0, 0.8205, 0.1031], ["N", "4b", 0.2113, 0.6876, 0.5335]], "relaxed_in": "r²SCAN", "before_relaxation": {"source": "a calculated one from the Open Quantum Materials Database", "space_group": "Pmn2_1", "cell": {"a": 7.644, "b": 6.619, "c": 5.143}, "sites": [["Ca", "2a", 0, 0.1518, 0], ["Ca", "4b", 0.2436, 0.3283, 0.5], ["Mo", "2a", 0, 0.8243, 0.4551], ["N", "2a", 0, 0.1064, 0.5275], ["N", "2a", 0, 0.8208, 0.097], ["N", "4b", 0.2136, 0.6868, 0.5312]]}}, "notes_on_the_results": {"notes": ["Through its 5 N, each Ca shares edges with 4 Ca and 1 Mo, and corners with 6 Ca (Ca–N–Ca 103 to 166°) and 3 Mo. Through its 4 N, Mo shares edges with 3 Ca, and corners with 9 Ca.", "The relaxed crystal is itself among the listed phases, one from OQMD.", "No moments survive from a start with parallel spins.", "The band gap is direct, at the zone-boundary point k = (0, 0.5, 0). Here k is in the reciprocal axes of the conventional cell."]}, "run_times": {"relaxation_and_ground_state": ["The learned potential PET-MAD, first guess at the structure, which DFT may not use (16 atoms): 16 s on 4 vCPUs (AMD EPYC).", "r²SCAN single point, 2 runs (16 atoms): 25 s (144 k-points) and 40 s (54 k-points, spin-polarised) on 4 vCPUs (AMD EPYC).", "r²SCAN relaxation (16 atoms, 54 k-points, 6 steps): 12 s on 16 vCPUs (AMD EPYC).", "r²SCAN single point with band energies (16 atoms, 54 k-points, bands at 73 k-points): 15 s on 16 vCPUs (AMD EPYC).", "r²SCAN single point with band energies (16 atoms, 54 k-points, bands at 13 k-points): 17 s on 4 vCPUs (AMD EPYC).", "Together these used 14 vCPU-minutes."]}}